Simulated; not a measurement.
{"formula": "Fr2Rb3H5", "space_group": "C2/m", "property": "relaxed structure and formation energy", "method": {"name": "r²SCAN+rVV10", "program": "dft", "known_error": "On compounds with a large volume per atom in our tests, it missed measured formation enthalpies by 0.06 eV per atom and volumes by 1.7% on average."}, "notes": ["A learned potential took the relaxation's first steps, and DFT finished it. No distortion of lower symmetry was looked for, except any that an order of spins or orbitals brings, so the crystal may be unstable against one.", "The values with spin–orbit coupling rest on a further run, with no atom moved. All the others leave it out.", "The hull is built from a list of measured and predicted phases of these elements, in the same method. Most of those were relaxed by a learned potential and then loosely by DFT, which in a few left the potential's cell as it was.", "The formation energy leaves out zero-point energy, which matters with so much hydrogen.", "A label such as Rb1 counts that element's sites, in the structure's order.", "The formation energy is relative to bcc Fr (a calculated form, as the solid has never been made), bcc Rb and H₂ molecules.", "Our list of phases has no other structure of this formula, so none was compared.", "Nearly all the compounds of Fr from which the hull is built are copies of like elements' compounds, so a missing competing phase is likelier than usual.", "Francium has no stable isotope, so this crystal is radioactive.", "The gap in r²SCAN+rVV10 is typically 20 to 30% too narrow, by our tests."], "structure": {"cell": {"a": 15.228, "b": 4.318, "c": 10.945, "beta": 125.67}, "sites": [["Fr", "4i", 0.1749, 0, 0.7701], ["Rb", "2a", 0, 0, 0], ["Rb", "4i", 0.3875, 0, 0.6236], ["H", "2d", 0, 0.5, 0.5], ["H", "4i", 0.1979, 0, 0.3105], ["H", "4i", 0.408, 0, 0.0858]], "relaxed_in": "r²SCAN+rVV10", "before_relaxation": {"source": "a guess, made by putting other elements into another crystal's structure, with its cell estimated from like compounds, by learned potentials and a fit to DFT's volumes", "space_group": "C2/m", "cell": {"a": 15.403, "b": 4.366, "c": 11.109, "beta": 125.52}, "sites": [["Fr", "4i", 0.1745, 0, 0.7716], ["Rb", "2a", 0, 0, 0], ["Rb", "4i", 0.3865, 0, 0.6253], ["H", "2d", 0, 0.5, 0.5], ["H", "4i", 0.2026, 0, 0.3101], ["H", "4i", 0.4082, 0, 0.0868]]}}, "values": {"formation_energy_eV_per_atom": -0.237, "energy_above_hull_meV_per_atom": 21, "band_gap_eV": 2.8, "gap_is_direct": true, "least_direct_gap_eV": 2.8, "density_g_per_cm3": 4.02, "volume_Å3_per_atom": 29.23, "magnetic_order": "none", "formation_energy_with_spin_orbit_eV_per_atom": -0.239, "band_gap_with_spin_orbit_eV": 2.79, "least_direct_gap_with_spin_orbit_eV": 2.79, "dimensions_of_bonding": 3, "is_polar": false, "nearest_neighbours_Å": {"Rb–H": 2.73, "Fr–H": 3.2}, "neighbours": {"Fr": "7 H at 3.20 to 3.36 Å", "Rb1": "6 H (2 at 2.95 and 4 at 3.01 Å) [RbH₆ octahedron]", "Rb2": "5 H at 2.73 to 2.92 Å [distorted RbH₅ trigonal bipyramid]", "H1": "2 Rb at 2.73 Å (180° apart) and 4 Fr at 3.36 Å", "H2": "4 Rb (2 at 2.82, 1 at 2.92 and 1 at 2.95 Å) and 2 Fr at 3.34 Å", "H3": "3 Rb (1 at 2.87 and 2 at 3.01 Å) and 3 Fr (1 at 3.20 and 2 at 3.33 Å)"}, "lowest_mixture_of_other_formulas": [{"formula": "RbH", "space_group": "Fm-3m", "share_of_atoms": 0.6, "formation_energy_eV_per_atom": -0.279, "structure_is_from": "the Materials Project"}, {"formula": "FrH", "space_group": "Fm-3m", "share_of_atoms": 0.4, "formation_energy_eV_per_atom": -0.226, "structure_is_by_analogy": true}], "energy_above_that_mixture_meV_per_atom": 21}, "notes_on_the_results": {"notes": ["The relaxed crystal is itself among the listed phases, one built by analogy with a form of Cs₂Rb₃H₅.", "No moments survive from a start with parallel spins.", "The band gap is direct, at the zone-boundary point k = (1, 0, −0.5). The conduction bands are as low at the zone-boundary point k = (0, 0, 0.5), to within 0.01 eV. Here k is in the reciprocal axes of the conventional cell."]}, "run_times": {"relaxation_and_ground_state": ["The learned potential PET-MAD, first guess at the structure, which DFT may not use (10 atoms): 11 s on 4 vCPUs (AMD EPYC).", "r²SCAN+rVV10 single point, 2 runs (10 atoms): 33 s (24 k-points) and 81 s (30 k-points, spin-polarised) on 4 vCPUs (Intel Xeon).", "r²SCAN+rVV10 single point (10 atoms, 135 k-points): 5 s on 16 vCPUs (AMD EPYC).", "r²SCAN+rVV10 relaxation (10 atoms, 30 k-points, 5 steps): 14 s on 16 vCPUs (AMD EPYC).", "r²SCAN+rVV10 single point with band energies (10 atoms, 36 k-points, bands at 87 k-points): 6 s on 16 vCPUs (AMD EPYC).", "r²SCAN+rVV10 single point with band energies, 2 runs (10 atoms, 36 k-points): 42 s (bands at 11 k-points) and 43 s (bands at 34 k-points) on 4 vCPUs (Intel Xeon).", "r²SCAN+rVV10+SOC single point with band energies (10 atoms, 24 k-points, bands at 9 k-points): 35 s on 16 vCPUs (Intel Xeon).", "Together these used 30 vCPU-minutes."]}}